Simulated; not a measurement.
{"formula": "Sm2Zn(SO4)2(TeO3)2", "space_group": "P-1", "property": "lattice thermal conductivity", "of": {"temperature_K": 300}, "method": {"name": "the phonons' Boltzmann equation with three-phonon, four-phonon and isotope scattering, and wave-like tunnelling between branches, on forces from r²SCAN", "program": "Our DFT code, and phono3py 4.13, with our own scripts for the force constants, the four-phonon rates and the isotopes' scattering", "known_error": "In our test of r²SCAN near 300 K on 44 crystals that are bonded in three dimensions, it lay typically 13% above single crystals' measured values and 50% above polycrystals', and one in ten was off by a factor of 2. Our first tests had four-phonon rates from the quartic constants alone. With this record's method, on r²SCAN's or r²SCAN+rVV10's forces from our DFT code, 68 crystals' conductivities near 300 K lay a median of 12% above their measured values, and missed them by a factor of 1.3 on average. Most of those have no molecular ion."}, "notes": ["The crystal is taken as perfectly ordered, and any mixing of its elements on one kind of site, as in a solid solution, would usually lower the conductivity, and greatly if their masses differ widely.", "The conductivity is a mean over directions, for the perfect lattice as it is at 0 K, whether or not that survives to this temperature.", "The force constants were fitted to the forces in 142 randomly displaced supercells, with Born charges found by perturbation theory in our DFT code with r²SCAN.", "The strongest bonds set the cubic forces' share, which says little of a loosely held atom.", "The carriers' medians are weighted by the heat that each mode carries, and that of the free path needn't be the product of the other two. These medians follow whichever modes still carry the heat, so more scattering can raise them.", "Branches are counted from the lowest at each wavevector.", "The phonons' mesh has 315 wavevectors, and a listed mode's share of the heat is that of all its equivalent wavevectors together. The modes nearest Γ also stand for the longer waves that the mesh misses, so their shares, and those of the lowest frequencies, depend on the mesh.", "Tunnelling between branches is in the conductivity, and is left out of the shares of the heat and of the medians.", "The 4f levels of Sm, which scatter phonons and hold heat in a real crystal, are left out.", "An element's sites are numbered in the order in which the structure lists them.", "Wavevectors q are in the reciprocal axes of the conventional cell.", "Our tests of these vibrations against measurement had no crystal with a partly filled 4f shell in the core.", "The values leave out spin–orbit coupling.", "The remaining notes are on the crystal's structure and ground state.", "Sm is calculated as trivalent, with its 4f electrons held in the core, so their moment and levels are left out. Its PAW file is pslibrary's, regenerated with an added f projector that was set by agreement with VASP.", "Sm's empty 4f level may really lie below the conduction band, and narrow the gap.", "The gap in r²SCAN is usually too narrow, unless a real 4f level lies inside it.", "The ground state's values with spin–orbit coupling are our DFT code's without it, plus the changes that VASP finds in r²SCAN, since our DFT code can't add it with our PAW files that hold 4f electrons in the core."], "values": {"conductivity_W_per_m_K": 2.1, "conductivity_by_axis_W_per_m_K": {"a": 2.6, "b": 1.9, "c": 1.9}, "principal_conductivities_W_per_m_K": [1.8, 1.9, 2.7], "isotopically_pure_conductivity_W_per_m_K": 2.1, "conductivity_in_100_nm_grains_W_per_m_K": 1.7, "conductivity_by_axis_within_one_100_nm_grain_W_per_m_K": {"a": 2.1, "b": 1.4, "c": 1.5}, "frequency_below_which_heat_is_carried_in_100_nm_grains_cm-1": {"50%": 47, "90%": 182}, "percent_of_heat_by_the_lowest_three_branches_in_100_nm_grains": 68, "lattice_thermal_diffusivity_mm2_per_s": 1.0, "isochoric_heat_capacity_MJ_per_m3_K": 2.09, "heat_carriers": {"median_free_path_nm": 21, "median_speed_km_per_s": 2.3, "median_lifetime_ps": 8.2, "percent_of_heat_capacity_that_carries_half_the_heat": 0.83}, "frequency_below_which_heat_is_carried_cm-1": {"50%": 41, "90%": 152}, "percent_of_heat_by_frequency_cm-1": {"0 to 50": 63, "50 to 100": 21, "100 to 150": 6, "150 to 200": 3, "200 to 250": 2, "250 to 300": 1, "over 300": 4}, "percent_of_heat_by_branch": {"1": 26, "2": 29, "3": 19, "4": 3, "5": 2, "6": 2, "7 to 63": 18}, "modes_that_carry_the_most_heat": [{"branch": 3, "at": "q = (1/9, 0, 0)", "equivalent_wavevectors": 2, "frequency_cm-1": 34, "speed_km_per_s": 4.3, "lifetime_ps": 18, "percent_of_heat": 2.7}, {"branch": 3, "at": "q = (0, 1/7, 0)", "equivalent_wavevectors": 2, "frequency_cm-1": 30, "speed_km_per_s": 4.3, "lifetime_ps": 19, "percent_of_heat": 2.6}, {"branch": 3, "at": "q = (0, 1/7, 1/5)", "equivalent_wavevectors": 2, "frequency_cm-1": 40, "speed_km_per_s": 4.1, "lifetime_ps": 14, "percent_of_heat": 2.3}, {"branch": 2, "at": "q = (0, 1/7, 0)", "equivalent_wavevectors": 2, "frequency_cm-1": 16, "speed_km_per_s": 2.5, "lifetime_ps": 46, "percent_of_heat": 2.1}, {"branch": 2, "at": "q = (1/9, 0, 1/5)", "equivalent_wavevectors": 2, "frequency_cm-1": 23, "speed_km_per_s": 2.8, "lifetime_ps": 30, "percent_of_heat": 2.0}, {"branch": 2, "at": "q = (1/9, 1/7, 1/5)", "equivalent_wavevectors": 2, "frequency_cm-1": 24, "speed_km_per_s": 2.5, "lifetime_ps": 35, "percent_of_heat": 1.9}, {"branch": 3, "at": "q = (0, 0, 1/5)", "equivalent_wavevectors": 2, "frequency_cm-1": 36, "speed_km_per_s": 3.6, "lifetime_ps": 16, "percent_of_heat": 1.9}, {"branch": 2, "at": "q = (1/9, 0, 0)", "equivalent_wavevectors": 2, "frequency_cm-1": 20, "speed_km_per_s": 2.8, "lifetime_ps": 28, "percent_of_heat": 1.8}], "heat_capacity_weighted_anharmonic_linewidth_percent_of_frequency": 2.5, "cubic_forces_at_classical_thermal_displacements_percent_of_harmonic": 13, "four_phonon_percent_of_heat_carrying_phonons_scattering": 7, "tunnelling_percent_of_conductivity": 12}, "structure": {"cell": {"a": 5.314, "b": 7.912, "c": 8.184, "alpha": 64.3, "beta": 73.12, "gamma": 85.99}, "sites": [["Sm", "2i", 0.0834, 0.2507, 0.5168], ["Zn", "1a", 0, 0, 0], ["Te", "2i", 0.4815, 0.7312, 0.1573], ["S", "2i", 0.2312, 0.7521, 0.7529], ["O", "2i", 0.0964, 0.5918, 0.7591], ["O", "2i", 0.1256, 0.774, 0.929], ["O", "2i", 0.1786, 0.9205, 0.5893], ["O", "2i", 0.2497, 0.9241, 0.1628], ["O", "2i", 0.2542, 0.5647, 0.3911], ["O", "2i", 0.2813, 0.1908, 0.7543], ["O", "2i", 0.4835, 0.2707, 0.281]], "relaxed_in": "r²SCAN", "starting_structure": "a calculated one from the Materials Project"}, "ground_state": {"method": "r²SCAN", "program": "our DFT code", "energy_above_hull_meV_per_atom": 0, "magnetic_order_without_4f_moments": "none"}, "notes_on_the_results": {"notes": ["The isotopes' scattering is by Tamura's formula, with each atom's density of modes from our own sum over 15,873 wavevectors, in place of phono3py's widths.", "The four-phonon rates are our own sum of the golden rule. Beside the quartic constants, their amplitude has the cubic ones in second order, which cancel much of the quartic term where stiff bonds swing.", "Resonances, which the three-phonon rates already count, are subtracted from the four-phonon ones, and a rate that then falls below zero is set to zero.", "The direction of the lowest principal value lies 27° from b.", "The value along c is rough, since in the relaxation-time approximation it changes by 21% between a coarser mesh of phonons and this one.", "The conductivity would be 7% higher without four-phonon scattering, and 1% lower in the relaxation-time approximation.", "Our own correction for the longest sound waves, which phono3py's mesh samples poorly, gives 14% of the conductivity.", "The grains' walls are taken to scatter every phonon. The conductivity in grains includes 0.26 W/(m K) of tunnelling, which was calculated again with the walls' scattering added to the modes' widths. The values by axis within one grain include tunnelling.", "Tunnelling isn't calculated again for the mean values without four-phonon scattering and with one isotope of each element, but is held at 0.26 W/(m K).", "By the fitted force constants, the lowest optical mode at Γ is 61 cm⁻¹, with 53% of its kinetic energy on O (25% on O1 and 22% on O7) and 29% on Sm; and the lowest mode of the waves that double the cell, at q = (0, 1/2, 0), is 20 cm⁻¹, moving the atoms mostly along a, with 32% of its kinetic energy on Sm, 32% on O, 20% on Te and 10% on S. Under 40 cm⁻¹ the fit can be off by tens of cm⁻¹, and can hide a weak instability. A mode can be low because its atoms are heavy, so these shares needn't show which atom is held most loosely.", "A separate calculation of its harmonic spectrum, by frozen waves, found no imaginary mode at its own wavevectors."]}, "run_times": {"this_property": ["Drawing of randomly displaced supercells: 3 s on 4 vCPUs (AMD EPYC).", "Our DFT code, r²SCAN single point, 130 runs: from 9 s (84 atoms, 4 k-points) to 32 s (84 atoms, 2×2×2 k-mesh) on 16 vCPUs (AMD EPYC), summing to 31 min.", "Our DFT code, r²SCAN single point, 16 runs: from 17 s (63 atoms, 3 k-points) to 26 s (63 atoms, 4 k-points) on 4 vCPUs (AMD EPYC), summing to 6.2 min.", "Our DFT code, r²SCAN DFPT permittivity and Born charges with their ground state (21 atoms, 45 k-points): 2.3 min on 16 vCPUs (AMD EPYC).", "phono3py and our own script, phonon Boltzmann transport with three-phonon scattering and randomly sampled four-phonon processes, after a fit of force constants to given forces (21 atoms, 315 three-phonon q-points): 17 min on 16 vCPUs (AMD EPYC).", "Together these used 14 vCPU-hours."]}}